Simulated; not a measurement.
{"step": "CHCHC* → CHCC* + H*", "face": "Al₃Ta(110)", "about": "Part of a network of reactions for the thermal atomic layer deposition of Al3Ta on itself. The slab was cut from the crystal at rev-vdW-DF2's lattice (a = 3.846, c = 8.550 Å), and is 8.1 Å thick, with its lowest 57% of atoms held and Al outermost. In rev-vdW-DF2 it had the lowest surface energy of 23 endings of 9 low-index faces that aren't polar, each in its smallest cell, at chemical potentials midway between those of the film's equilibria with its two neighbouring solids. In rev-vdW-DF2's tests of this slab with Cl, CO and an adatom, a finer k-mesh than the energies' moved an energy of adsorption by up to 0.01 eV (0.7%), a wider cell (where the site was the same) by 0.01 eV (0.6%), and more held layers by 0.04 eV (2.3%), where the percentages are of those energies' mean size.", "method": "Plane-wave PAW DFT in our DFT code. rev-vdW-DF2 made the structures and vibrations, from starts that learned potentials proposed, and r²SCAN+rVV10, optB88-vdW and RPBE are single points on those structures. optB88-vdW is close kin to rev-vdW-DF2, so their agreement shows little, and RPBE has no dispersion, so it binds large fragments too weakly. A star marks what is adsorbed. Each fragment is alone in its cell on a clean face, where a film that grows is crowded and rough. Energies are electronic, with no zero-point energy unless they say so. The slab is Al66Ta18, with its lowest 48 atoms held, in a cell of 1.40 nm² by 25 Å, with a dipole correction. Its k-mesh is 2×2 shifted for structures and 3×3 for energies, which are extrapolated from a Gaussian smearing of 0.2 eV. Each energy had a search for lower electronic states. rev-vdW-DF2's also tested for a magnet, and the other methods have spin only where it found one. Wavenumbers are with the slab held still, so by the reduced mass the stretch of a bond to one of its atoms is too low, by up to about half where that atom is much the lighter. Reactants and products are each at their lowest found, and apart, from runs that aren't among those timed here. Atoms count as bonded within 1.22 times the sum of their covalent radii plus 0.1 Å, and hollows of different stacking aren't told apart.", "search": "The learned potential PET-MAD began 18 scans and 40 guesses with the bonds half made, and refined the lowest, which it also tried at 24 other places. Another learned potential climbed from 32 copies of the lowest tops. DFT tried 2 of the lowest paths, and a lower one may exist. Moves between sites and conformers are taken to be faster than the step. One calculator jumped between all these structures, which is the likely cause of any warning on its trajectory's energy.", "known_errors": ["Against 15 barriers of small molecules on Ru, Rh, Ir and NiAl, derived from measurements (three are those of functionals that match molecular beams, one of them RPBE), the mean absolute error was 0.41 eV (46% of the mean size) in rev-vdW-DF2, 0.50 (55%) in r²SCAN+rVV10, 0.35 (39%) in optB88-vdW and 0.16 (18%) in RPBE. On average rev-vdW-DF2 put the 7 from the gas 0.56 eV (77%) too low, the 5 splittings on the surface 0.29 eV (31%) too low and the 3 recombinations 0.28 eV (22%) too high. In rev-vdW-DF2, 29 differences between them of over 0.2 eV (0.87 on average) were 58% off, and 86% had the right sign. So rev-vdW-DF2 missed our pass mark (0.2 eV and 25%, with differences under 50% off and 85% right in sign). RPBE met it. Trends between faces are barely tested. No measured case had a halogen, a precursor or a large ligand, or was on Mo or a silicide.", "A random 162 steps were searched again on PET-MAD alone, about three times as hard and from another seed. In rev-vdW-DF2 its top was over 0.1 eV lower (about 14% of a typical barrier) in 24, and that much higher in 11. Only 10 of the lower ones were converged saddles that lead to the products, and those were at most 0.5 eV lower.", "As a test of the program alone, VASP made r²SCAN+rVV10 single points on the same structures for 1099 steps of smaller fragments without spin. Its barriers differed from our DFT code's by a mean 0.004 eV (0.6% of their mean size), and by at most 0.03."], "outcome": "The top is a saddle that was converged on DFT's forces, with a negative curvature along its mode. DFT relaxations from its two sides gave the structures before and after it. Those could stop at 0.05 eV/Å, so either may be a shelf and no true minimum.", "top_above_the_reactants_eV": {"rev-vdW-DF2": 1.61, "r²SCAN+rVV10": 1.68, "optB88-vdW": 1.65, "RPBE": 1.72, "range": "0.11 eV, 7% of their mean size (0.07 eV without RPBE)"}, "reaction_energy_eV": {"rev-vdW-DF2": 0.34, "r²SCAN+rVV10": 0.27, "optB88-vdW": 0.35, "RPBE": 0.37, "range": "0.10 eV, 30% of their mean size (0.08 eV without RPBE)", "signs": "agree"}, "rates": {"about": "By transition-state theory, at kT/h over the highest in free energy of the top and the two sides, with no tunnelling, diffusion or count of equivalent paths. Where two fragments meet, a constant is per site, and is to be multiplied by both coverages. The adsorbate's atoms vibrate harmonically on a rigid slab, with imaginary modes and those under 50 cm⁻¹ raised to that, which understates the entropy of what is loosely bound.", "°C": [200, 300, 400], "forward": {"rev-vdW-DF2_zero_point_change_to_the_top_eV": -0.11, "rev-vdW-DF2_prefactor_over_the_top_at_300_°C_per_s": "8.1e+12", "log10_rate_constant_per_s": {"rev-vdW-DF2": [-3.2, -0.3, 1.7], "r²SCAN+rVV10": [-3.9, -0.9, 1.2], "optB88-vdW": [-3.6, -0.7, 1.4], "RPBE": [-4.3, -1.2, 0.9], "range": [1.1, 0.9, 0.8], "range_without_RPBE": [0.7, 0.6, 0.5]}}, "backward": {"rev-vdW-DF2_zero_point_change_to_the_top_eV": 0.04, "rev-vdW-DF2_prefactor_over_the_top_at_300_°C_per_s": "7.7e+12", "log10_rate_constant_per_s": {"rev-vdW-DF2": [-1.1, 1.4, 3.1], "r²SCAN+rVV10": [-2.6, 0.1, 2.0], "optB88-vdW": [-1.4, 1.1, 2.9], "RPBE": [-1.9, 0.7, 2.5], "range": [1.5, 1.3, 1.1], "range_without_RPBE": [1.5, 1.3, 1.1]}}}, "in_rev-vdW-DF2": {"apart": {"CHCHC*": "C to 2 Al and 1 Ta; C to 2 Al", "CHCC*": "C to 2 Al and 1 Ta (×2); C to 2 Al", "H*": "H to 2 Al"}, "along_the_path": {"before": {"eV_against_the_top_on_the_structures_mesh": -1.6, "parting_C2–H3_Å": 1.1, "bonded": "C to 2 Al and 1 Ta; C to 2 Al"}, "top": {"eV_against_the_top_on_the_structures_mesh": 0.0, "parting_C2–H3_Å": 1.17, "bonded": "C to 2 Al and 1 Ta; C to 1 Ta; C to 2 Al"}, "after": {"eV_against_the_top_on_the_structures_mesh": -1.1, "parting_C2–H3_Å": 2.23, "bonded": "C to 2 Al and 1 Ta; C to 1 Al and 1 Ta; H to 2 Al and 1 Ta; C to 2 Al"}}, "at_the_top": {"bonds_to_the_slab_Å": {"C1–Al(s)": [1.95, 2.04], "C1–Ta(s)": [2.47], "C2–Ta(s)": [2.41], "C4–Al(s)": [2.04, 2.08]}, "own_bonds_Å": {"C1–C2": 1.38, "C2–H3": 1.17, "C2–C4": 1.47, "C4–H5": 1.1}, "bader_charge_e": -2.96, "bader_charges_e": {"C1": -1.45, "C2": -0.23, "H3": -0.14, "C4": -1.17, "H5": 0.04}, "work_function_eV": {"clean": 4.01, "with_it": 4.1}, "d_band_centre_of_the_bonded_atoms_when_clean_eV": 0.47, "largest_move_of_a_slab_atom_Å": 0.53, "wavenumbers_cm-1": "805i 241 327 349 410 426 547 597 635 963 1045 1334 1389 2005 2978", "structure_Å": "C1 0.00 0.00 0.93; C2 -0.40 -1.32 1.07; H3 -1.43 -1.42 0.51; C4 -0.07 -2.67 1.50; H5 0.27 -2.86 2.53; Ta(s) -0.08 -1.05 -1.31; Al(s) -1.48 1.09 0.06; Al(s) 1.45 1.06 0.17; Al(s) 1.34 -3.24 0.08; Al(s) -1.46 -3.63 0.36"}}, "run_times": ["a search for a fragment's poses with the learned potential PET-MAD (89 atoms): 488 s on 16 vCPUs (Intel Xeon).", "a search for a step's saddles with the learned potential PET-MAD (89 atoms): 475 s on 16 vCPUs (AMD EPYC).", "rev-vdW-DF2 search for a saddle and its ends in our DFT code, with the learned potential PET-MAD choosing the steps (89 atoms): 1,215 s on 16 vCPUs (Intel Xeon).", "rev-vdW-DF2 relaxation of a slab in our DFT code (84 atoms): 35 s on 16 vCPUs (AMD EPYC).", "rev-vdW-DF2 single point on a slab in our DFT code, with a search for lower electronic states, 3 runs (84 to 89 atoms): 18 to 372 s each on 16 vCPUs (AMD EPYC, Intel Xeon).", "r²SCAN+rVV10 single point on a slab in our DFT code, with a search for lower electronic states, 2 runs (84 to 89 atoms): 126 s each on 16 vCPUs (AMD EPYC).", "optB88-vdW single point on a slab in our DFT code, with a search for lower electronic states, 2 runs (84 to 89 atoms): 29 to 41 s each on 16 vCPUs (AMD EPYC).", "RPBE single point on a slab in our DFT code, with a search for lower electronic states, 2 runs (84 to 89 atoms): 28 to 65 s each on 16 vCPUs (AMD EPYC, Intel Xeon).", "searches for saddles and their ends with a learned potential, and not DFT (89 atoms): 26 s on one shared H100.", "rev-vdW-DF2 force constants of an adsorbate by finite differences in our DFT code (89 atoms): 621 s on 16 vCPUs (Intel Xeon)."]}